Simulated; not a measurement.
{"formula": "TaRhSn", "space_group": "F-43m", "property": "large polarons", "method": {"name": "r²SCAN, by Fröhlich's model and Feynman's solution of it, from the band masses, the Born charges and the vibrations at Γ", "program": "dft", "known_error": "In our tests on six simple semiconductors and halides, the electrons' coupling lay within 20% of the value that follows from measurements in five (listed by Devreese, arXiv:cond-mat/0004497) and was half of it in CuCl (whose measured phonon we took from memory), and holes, edges of d or f bands and compounds of Pb, Bi or Po weren't tested."}, "notes": ["Spin–orbit coupling is left out. Where an edge is made of the levels of Ta or Sn, other than s levels, it can change that carrier's mass severalfold, and the other values change with the mass.", "Masses are in electron masses, at the polar phonons' energy from each band edge, and α is the Fröhlich coupling. The model leaves out short-range forces, which can trap a carrier whatever its α.", "The remaining notes are on the crystal's structure and ground state.", "In an intermetallic compound, boride, carbide or silicide of a transition metal, the gap in r²SCAN can be too wide as well as too narrow.", "With spin–orbit coupling a gap in r²SCAN is usually too narrow, so it needn't be nearer the real one than the gap without."], "caution": "Some of these results are doubtful; see the notes after them.", "structure": {"cell": {"a": 6.155}, "sites": [["Ta", "4a", 0, 0, 0], ["Rh", "4c", 0.25, 0.25, 0.25], ["Sn", "4b", 0.5, 0.5, 0.5]], "relaxed_in": "r²SCAN", "starting_structure": "a calculated one from the Materials Project"}, "values": {"electron_frohlich_coupling": 0.201, "electron_polaron_binding_meV": 6.2, "electron_polaron_mass_m_e": 0.29, "hole_frohlich_coupling": 0.377, "hole_polaron_binding_meV": 12, "hole_polaron_mass_m_e": 1.2, "mean_longitudinal_polar_phonon_meV": 31}, "ground_state": {"method": "r²SCAN", "program": "dft", "energy_above_hull_meV_per_atom": 0, "magnetic_order": "none"}, "notes_on_the_results": {"notes": ["ε∞ is 18.32 and ε₀ is 26.7, and 1/ε∞ − 1/ε₀, as a mean over directions, is 0.0171. The longitudinal polar modes that screen most lie between 21 and 32 meV.", "Electrons, at X: the conductivity mass is 0.28, and α uses ⟨√m⟩² = 0.31. Summed over the polar modes, α is 0.20, and with a mean phonon of 31 meV the length √(ħ/2mω) is 20.0 Å. The polaron is bound by 6.2 meV, and its mass is 0.29. With the band's anisotropy, the coupling is taken to add to the polaron's mass as α = 0.23 would in a round band. By direction and band, the masses run from about 0.21 to 0.89 or more, so one mass stands for them only roughly.", "Holes, at Γ: the conductivity mass is 1.1, and α uses ⟨√m⟩² = 1.1, over 3 bands. Summed over the polar modes, α is 0.38, and with a mean phonon of 31 meV the length √(ħ/2mω) is 10.7 Å. The polaron is bound by 11.6 meV, and its mass is 1.2. By direction and band, the masses run from about 0.27 to 3.9 or more, so one mass stands for them only roughly. Another valley at L, 0.08 eV further from the gap, is left out.", "With so narrow a calculated gap, ε∞ and a light band's mass can be far off, and the polarons' values with them."]}, "run_times": {"this_property": ["r²SCAN DFPT Γ-point phonons, permittivity and Born charges with their ground state (3 atoms, 6×6×6 k-mesh, 8×8×8 k-mesh for the density and further k-points of its own for the field's response): 17 s on 4 vCPUs (Intel Xeon 6975P-C).", "r²SCAN single point with band energies, 5 runs (3 atoms, 6×6×6 k-mesh): from 5 s (bands at 8 k-points) to 6 s (bands at 49 k-points) on 4 vCPUs (AMD EPYC), summing to 27 s.", "Together these used 2.9 vCPU-minutes."]}}